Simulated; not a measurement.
{"formula": "NiTe2", "space_group": "P-3m1", "property": "electron–phonon coupling and superconductivity", "method": {"name": "Harmonic phonons and their coupling to the electrons by linear response in r²SCAN, without spin–orbit coupling, and then the isotropic Eliashberg equations, with an assumed μ* of 0.13, the conventional value (arXiv:cond-mat/9604124), which we take at the phonons' root mean square energy", "program": "dft", "known_error": "In our tests on 39 superconductors it gave 0.3 to 5.5 times the measured transition temperature, and typically 1.3 times, on 20 its λ was typically 1.5 times the value inferred from experiment, and a few metals that hardly superconduct, or don't, got transitions of up to 12 K."}, "notes": ["The mesh of phonons stands for a supercell 12 Å wide. The electrons' smearing of 0.4 eV, with which the phonons were calculated, can hide a weak charge-density wave. For the sums over the Fermi surface, the phonons and their coupling were interpolated onto a much denser mesh.", "In our test, V and two compounds of Ni got three to five times their measured transitions, and other crystals that are rich in V, Cr or Ni may too.", "Our own script gets the gap at 0 K, which is Δ and not 2Δ, from the isotropic transition by Mitrović's fit, the coherence length from that gap, and the penetration depth from λ and the plasma energy, as means over directions for a crystal without defects."], "caution": "Some of these results are doubtful; see the notes after them.", "structure": {"cell": {"a": 3.85, "c": 5.288}, "sites": [["Ni", "1a", 0, 0, 0], ["Te", "2d", "1/3", "2/3", 0.2459]], "relaxed_in": "r²SCAN+rVV10", "starting_structure": "a measured one from the Crystallography Open Database"}, "values": {"electron_phonon_coupling_lambda": 0.47, "lambda_by_the_element_that_moves": {"Ni": 0.07, "Te": 0.4}, "three_lowest_branches_share_of_lambda_percent": 56, "most_strongly_coupled_share_of_the_zone_that_gives_half_of_lambda_percent": 35, "superconducting_temperature_K": 0.51, "superconducting_temperature_at_other_mu_star_K": {"0.10": 0.95, "0.16": 0.23}, "superconducting_temperature_anisotropic_K": 0.65, "superconducting_temperature_by_mcmillans_formula_K": 0.61, "superconducting_temperature_by_allen_and_dynes_formula_K": 0.62, "superconducting_gap_meV": 0.077, "london_penetration_depth_nm": 51, "coherence_length_nm": 1200, "sommerfeld_coefficient_with_phonon_enhancement_mJ_per_K2_per_mol_of_formula_units": 5.1, "states_of_both_spins_at_fermi_level_per_eV_per_atom": 0.49, "plasma_energy_eV": 4.7, "root_mean_square_fermi_speed_1e6_m_per_s": 0.63, "coupling_weighted_logarithmic_mean_phonon_energy_meV": 10, "coupling_weighted_root_mean_square_phonon_energy_meV": 13, "lambda_times_mean_square_phonon_energy_meV2": 81, "phonon_energy_below_which_half_of_lambda_lies_meV": 11, "highest_phonon_energy_meV": 28}, "measured": ["The measured Sommerfeld coefficient is 5.71 mJ/K² per mole of formula units, at low temperatures, from the heat capacity, on a single crystal (Xu et al., arXiv:1808.07610, 2018).", "Another published value of the Sommerfeld coefficient is 4.59 mJ/K² per mole of formula units, from the low-temperature heat capacity, on a single crystal (Mandal and Singh, arXiv:2009.08690, 2020).", "A measured coefficient includes the enhancement of the electrons' mass by phonons and by spin fluctuations.", "Measured: Sommerfeld coefficient 1.9 mJ/(K² mol of atoms) (at low temperatures, from the heat capacity, on a single crystal).", "Measured: Sommerfeld coefficient 1.53 mJ/(K² mol of atoms) (from the low-temperature heat capacity, on a single crystal)."], "ground_state": {"method": "r²SCAN+rVV10", "program": "dft", "energy_above_hull_meV_per_atom": 0, "magnetic_order": "none"}, "notes_on_the_results": {"notes": ["The values aren't for the structure given, but for the one to which it relaxes again in r²SCAN without dispersion forces, where its volume is 3.4% larger and its cell's proportions change by 2%.", "The anisotropic transition temperature is from equations that let the gap vary over the Fermi surface, and follow the density of states away from the Fermi level. At a quarter of that temperature, the middle 90% of the states at the Fermi level have gaps of 0.056 to 0.124 meV, a spread of 75% of their mean. With a transition under 1 K, that spread is unsure, and isn't among the values.", "With an eighth of the points on the mesh for the Fermi surface, λ comes out 1% higher, and the transition within 0.1 K. The full mesh's density of states is within 3% of the converged one. The phonons' own mesh wasn't refined. At q = (0.5, 0, 0) and q = (0.5, 0, 0.5) in the reciprocal axes of the cell that is given, where a distortion would double the primitive cell, the phonons are merely interpolated, so an instability there could be missed."]}, "run_times": {"this_property": ["r²SCAN single point (3 atoms, 144 k-points): 4 s on 4 vCPUs (AMD EPYC).", "r²SCAN relaxation (3 atoms, 700 k-points, 6 steps): 11 s on 4 vCPUs (AMD EPYC).", "r²SCAN relaxation (3 atoms, 3,468 k-points, 5 steps): 14 s on 16 vCPUs (AMD EPYC).", "r²SCAN DFPT electron–phonon coupling with its ground state, Boltzmann resistivity and Eliashberg equations (3 atoms, 486 k-points, 18-point q-mesh, 18,000-point fine k- and q-mesh): 13 min on 16 vCPUs (AMD EPYC).", "Together these used 3.4 vCPU-hours."]}}